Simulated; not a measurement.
{"formula": "BaAu2P4", "space_group": "Fddd", "property": "point defect", "of": {"defect": "As on P's site"}, "method": {"name": "HSE06 supercell at one k-point, with the atoms held where r²SCAN left them after a search in PBEsol, and corrected for its size", "program": "VASP 6.6.1, with our DFT code for the band gap and the permittivities, and pydefect 0.10.1 for the correction", "known_error": "This sort of defect wasn't checked systematically, but donors' levels deeper than 0.1 eV were 0.3 eV from measured ones on average, and anion vacancies' 0.5 eV."}, "notes": ["Charges from +2 to −2 were calculated, in a supercell of 56 atoms whose images lie 11.1 Å apart. There, at one mean-value k-point, away from Γ, VASP relaxed twelve defect structures with PBEsol, and then, with r²SCAN, the best at each charge that the defect held. A relaxation stops, often at its first step in the second functional, once it is predicted to gain under 4 meV more in the first or 8 meV in the second, and that gain is counted. One that runs out of steps may have up to 50 meV left. The size correction (after Kumagai and Oba) uses a static permittivity of 14 to 24 by axis.", "An electron that might trap itself beside it wasn't sought. Only the nearest neighbours are listed, so longer bonds may be left out."], "caution": "The crystal's structure or ground state is in some doubt; see the notes after the results.", "structure": {"origin_choice": 2, "cell": {"a": 6.456, "b": 9.061, "c": 22.313}, "sites": [["Ba", "8a", 0.125, 0.125, 0.125], ["Au", "16g", 0.125, 0.125, 0.2892], ["P", "32h", 0.0638, 0.0116, 0.546]], "relaxed_in": "r²SCAN", "starting_structure": "a measured one from the Crystallography Open Database"}, "values": {"host_band_gap_eV": 0.69, "stable_charges": [0], "transition_levels": []}, "ground_state": {"method": "r²SCAN", "program": "our DFT code", "energy_above_hull_meV_per_atom": 0, "magnetic_order": "none"}, "notes_on_the_results": {"notes": ["VASP then ran HSE06 on one of the defect's structures and on the perfect cell, with the atoms held. Those are the states that were stable in r²SCAN or might become so, and the hybrid hasn't tested any other charge. The valence-band top is the perfect cell's highest level, moved by r²SCAN's step from its k-point to the true top, and the gap of 0.7 eV is HSE06's by our DFT code. These values leave out spin–orbit coupling, which widens the ground state's gap by 0.05 eV.", "The defect is neutral at every Fermi level, with no level found in the gap. No positive state was found to be stable in the gap. No negative state was found to be stable in the gap.", "Counting from the valence-band top, the study from r²SCAN's energies, in the same gap, has no level in the gap.", "At a charge of 0, it has 2 P at 2.33 Å and 1 Au at 2.46 Å, where P had 2 P at 2.21 Å and 1 Au at 2.36 Å.", "The remaining notes are on the crystal's structure and ground state.", "In r²SCAN, a gap as narrow as this crystal's is often half the real one, or less."]}, "run_times": {"this_property": ["Our DFT code, r²SCAN single point (14 atoms, 32 k-points): 8 s on 4 vCPUs (AMD EPYC).", "Our DFT code, HSE06 single point with band energies (14 atoms, 63 k-points, bands at 5 k-points): 3.9 min on 16 vCPUs (AMD EPYC).", "Our DFT code, r²SCAN single point with band energies (14 atoms, 72 k-points, bands at 4 k-points): 14 s on 4 vCPUs (AMD EPYC).", "Our DFT code, r²SCAN DFPT Γ-point phonons, permittivity and Born charges with their ground state (14 atoms, 96 k-points, 280-point k-mesh for the density and further k-points of its own for the field's response): 2.0 min on 16 vCPUs (AMD EPYC).", "Our DFT code, r²SCAN DFPT Γ-point phonons with their ground state (14 atoms, 297 k-points): 1.8 min on 16 vCPUs (AMD EPYC).", "pydefect, finite-size charge corrections, 11 runs: 2 to 3 s each on 4 vCPUs (AMD EPYC), summing to 29 s.", "Its runs, timed or not, include those on the perfect crystal, and the semilocal search for the defect's structures."]}}